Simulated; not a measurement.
{"formula": "SrLaMn2O6", "space_group": "Imm2", "property": "Bader charges", "method": {"name": "r²SCAN+U (U = 1.7 eV on Mn), with Bader's analysis of the density", "program": "our DFT code", "known_error": "In our tests on over 100 crystals, our DFT code's and VASP's mean charges of an element differed by 0.01 e in the median, and by about 0.3 e at most, in perchlorates, where our DFT code's match a calculation with all the electrons."}, "notes": ["A Bader charge is not an oxidation state: in a salt it's usually smaller, and in an alloy it also counts how the atoms share the space.", "Our own script averages the atoms' charges, and gives any maximum of the density on a bond between two like atoms of a non-metal or metalloid to those atoms.", "Electrons between the atoms, as in an electride, count as an atom's unless the density has a maximum there.", "The remaining notes are on the crystal's structure and ground state.", "r²SCAN+U can choose the wrong magnetic order, or give one to a crystal that really has none."], "caution": "The crystal's structure or ground state is in some doubt; see the notes after the results.", "structure": {"cell": {"a": 5.458, "b": 7.675, "c": 5.502}, "sites": [["Sr", "2a", 0, 0, 0], ["La", "2b", 0, 0.5, 0.0033], ["Mn", "4d", 0, 0.2499, 0.5004], ["O", "2a", 0, 0, 0.4585], ["O", "2b", 0, 0.5, 0.554], ["O", "8e", 0.2462, 0.2746, 0.2463]], "relaxed_in": "r²SCAN+U (U = 1.7 eV on Mn)", "starting_structure": "a guess, made by putting other elements into another crystal's structure, and relaxing or resizing it with learned potentials"}, "values": {"mean_charges_e": {"Sr": 1.62, "La": 2.17, "Mn": 1.91, "O": -1.27}, "mean_basin_volumes_Å3": {"Sr": 14.9, "La": 17.3, "Mn": 6.9, "O": 11.5}}, "ground_state": {"method": "r²SCAN+U", "program": "our DFT code", "energy_above_hull_meV_per_atom": 0, "magnetic_order": "ferromagnetic"}, "notes_on_the_results": {"notes": ["The remaining notes are on the crystal's structure and ground state.", "The crystal's relaxation began in space group Pmn2_1 with 20 atoms in the primitive cell, and ended within 0.03 Å of the higher symmetry of space group Imm2.", "The crystal comes out as a metal with its U, which suits insulators: a U favours moments, and an order of charges or orbitals that would open a gap can be missed."]}, "run_times": {"this_property": ["Our DFT code, r²SCAN+U single point with Bader charges (20 atoms, 392 k-points, spin-polarised): 2.5 min on 16 vCPUs (Intel Xeon)."]}}